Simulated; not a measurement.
{"formula": "AgBS4O14", "space_group": "P2_1/c", "property": "electric field gradients and quadrupole couplings", "method": {"name": "r²SCAN", "program": "dft", "known_error": "In our tests on 74 crystals, 83 quadrupole couplings of various elements lay typically 10% from the measured ones, and within 25% four times in five, though small ones can be far off."}, "notes": ["The gradients are for atoms at rest. Vzz is the tensor's principal value of largest size. A coupling is the size of eQVzz/h, for the isotope's tabulated quadrupole moment Q (Stone, IAEA, INDC(NDS)-0833, 2021). A site's number counts its element's sites in the structure's order.", "The remaining notes are on the crystal's structure and ground state.", "r²SCAN puts Cu's and Ag's filled d levels too high, so such a compound's gap is typically 0.8 to 1.5 eV too narrow, and can close."], "caution": "Some of these results are doubtful; see the notes after them.", "values": {"sites": {"Ag": {"Vzz_1e21_V_per_m2": -2.74, "asymmetry": 0.62}, "B": {"Vzz_1e21_V_per_m2": -0.34, "asymmetry": 0.62, "Vzz_axis": "at 34° to its shortest bond (to O)", "isotope": "11B", "quadrupole_coupling_size_MHz": 0.333, "highest_NQR_line_MHz": 0.177}, "S1": {"Vzz_1e21_V_per_m2": -7.75, "asymmetry": 0.9, "isotope": "33S", "quadrupole_coupling_size_MHz": 13.0, "highest_NQR_line_MHz": 7.33}, "S2": {"Vzz_1e21_V_per_m2": -8.03, "asymmetry": 0.82, "isotope": "33S", "quadrupole_coupling_size_MHz": 13.5, "highest_NQR_line_MHz": 7.46}, "S3": {"Vzz_1e21_V_per_m2": -8.05, "asymmetry": 0.81, "isotope": "33S", "quadrupole_coupling_size_MHz": 13.5, "highest_NQR_line_MHz": 7.46}, "S4": {"Vzz_1e21_V_per_m2": -8.62, "asymmetry": 0.76, "isotope": "33S", "quadrupole_coupling_size_MHz": 14.5, "highest_NQR_line_MHz": 7.9}, "O1": {"Vzz_1e21_V_per_m2": 12.8, "asymmetry": 0.23, "isotope": "17O", "quadrupole_coupling_size_MHz": 7.9, "highest_NQR_line_MHz": 2.35}, "O2": {"Vzz_1e21_V_per_m2": 12.2, "asymmetry": 0.11, "isotope": "17O", "quadrupole_coupling_size_MHz": 7.56, "highest_NQR_line_MHz": 2.26}, "O3": {"Vzz_1e21_V_per_m2": 17.5, "asymmetry": 0.84, "isotope": "17O", "quadrupole_coupling_size_MHz": 10.9, "highest_NQR_line_MHz": 2.95}, "O4": {"Vzz_1e21_V_per_m2": 12.9, "asymmetry": 0.23, "isotope": "17O", "quadrupole_coupling_size_MHz": 8.0, "highest_NQR_line_MHz": 2.37}, "O5": {"Vzz_1e21_V_per_m2": 15.6, "asymmetry": 0.51, "isotope": "17O", "quadrupole_coupling_size_MHz": 9.67, "highest_NQR_line_MHz": 2.78}, "O6": {"Vzz_1e21_V_per_m2": 12.5, "asymmetry": 0.17, "isotope": "17O", "quadrupole_coupling_size_MHz": 7.75, "highest_NQR_line_MHz": 2.31}, "O7": {"Vzz_1e21_V_per_m2": 12.6, "asymmetry": 0.15, "isotope": "17O", "quadrupole_coupling_size_MHz": 7.77, "highest_NQR_line_MHz": 2.32}, "O8": {"Vzz_1e21_V_per_m2": 15.2, "asymmetry": 0.55, "isotope": "17O", "quadrupole_coupling_size_MHz": 9.42, "highest_NQR_line_MHz": 2.68}, "O9": {"Vzz_1e21_V_per_m2": 15.6, "asymmetry": 0.56, "isotope": "17O", "quadrupole_coupling_size_MHz": 9.65, "highest_NQR_line_MHz": 2.74}, "O10": {"Vzz_1e21_V_per_m2": 12.4, "asymmetry": 0.35, "isotope": "17O", "quadrupole_coupling_size_MHz": 7.67, "highest_NQR_line_MHz": 2.25}, "O11": {"Vzz_1e21_V_per_m2": 11.6, "asymmetry": 0.16, "isotope": "17O", "quadrupole_coupling_size_MHz": 7.17, "highest_NQR_line_MHz": 2.14}, "O12": {"Vzz_1e21_V_per_m2": 15.3, "asymmetry": 0.59, "isotope": "17O", "quadrupole_coupling_size_MHz": 9.48, "highest_NQR_line_MHz": 2.68}, "O13": {"Vzz_1e21_V_per_m2": 12.6, "asymmetry": 0.26, "isotope": "17O", "quadrupole_coupling_size_MHz": 7.83, "highest_NQR_line_MHz": 2.32}, "O14": {"Vzz_1e21_V_per_m2": 16.6, "asymmetry": 0.92, "isotope": "17O", "quadrupole_coupling_size_MHz": 10.3, "highest_NQR_line_MHz": 2.75}}}, "structure": {"cell": {"a": 10.995, "b": 8.699, "c": 12.891, "beta": 109.35}, "sites": [["Ag", "4e", 0.2055, 0.2325, 0.0765], ["B", "4e", 0.2605, 0.7232, 0.3334], ["S", "4e", 0.0843, 0.6184, 0.677], ["S", "4e", 0.118, 0.5989, 0.9057], ["S", "4e", 0.305, 0.0789, 0.8548], ["S", "4e", 0.4467, 0.6211, 0.265], ["O", "4e", 0.0416, 0.1498, 0.8957], ["O", "4e", 0.0374, 0.7243, 0.9115], ["O", "4e", 0.0651, 0.5269, 0.7817], ["O", "4e", 0.1321, 0.0299, 0.4756], ["O", "4e", 0.1478, 0.7309, 0.23], ["O", "4e", 0.1711, 0.527, 0.6421], ["O", "4e", 0.2233, 0.1307, 0.7502], ["O", "4e", 0.252, 0.6552, 0.9088], ["O", "4e", 0.2567, 0.5742, 0.3857], ["O", "4e", 0.3392, 0.1781, 0.9474], ["O", "4e", 0.3704, 0.5846, 0.1557], ["O", "4e", 0.3835, 0.7462, 0.3148], ["O", "4e", 0.4202, 0.1552, 0.2076], ["O", "4e", 0.4433, 0.0259, 0.8446]], "relaxed_in": "r²SCAN", "starting_structure": "a guess, made by putting other elements into another crystal's structure, and relaxing or resizing it with learned potentials"}, "ground_state": {"method": "r²SCAN", "program": "dft", "energy_above_hull_meV_per_atom": 0, "magnetic_order": "none"}, "notes_on_the_results": {"notes": ["By Löwdin's projections, B's p orbital along the axis of Vzz holds 0.58 electrons, and the two across it 0.56 each on average. These counts move charge from anions to cations, so they compare only between sites with like neighbours, and to about 0.03 electron. In our tests an imbalance of under 0.2 electron followed the gradient poorly.", "Where the asymmetry is near 1, Vzz's sign and axis say little."]}, "run_times": {"this_property": ["r²SCAN single point with electric field gradients (80 atoms, 36 k-points): 38 s on 16 vCPUs (AMD EPYC).", "r²SCAN single point (80 atoms, 36 k-points): 52 s on 16 vCPUs (AMD EPYC).", "Together these used 24 vCPU-minutes."]}}